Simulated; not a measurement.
{"title": "Diffusion of In through NbC, by C vacancies", "series": ["Guests in NbC, on the C site", "In in conducting carbides, on a non-metal's site"], "method": "Plane-wave PAW DFT in our DFT code, in a neutral periodic cell of the ideal crystal, of fixed size, at 0 K, with no zero-point energy or spin–orbit coupling. The learned potential PET-OMat-S 1.0 proposed starting structures, and gives none of the values. r²SCAN relaxed them with quicker settings: a 2×2×2 k-mesh, a smearing of 0.2 eV, coarser grids, larger cores for a host's late metals, and plane waves that fade out around 390 eV. r²SCAN's energies are single points at those structures, on a 5×5×5 mesh (interpolated from a coarser one) with that cutoff at 390 eV and a search for lower electronic and magnetic states, and are extrapolated from a smearing of 0.1 eV to none. PBEsol, RPBE and optB86b-vdW gave single points on the coarse mesh, with spin only where r²SCAN has moments and with those structures stretched to each one's own lattice, and take r²SCAN's correction for the mesh.", "search": "The potential found 10 forms and tried 101 paths between them. r²SCAN then made 11 relaxations, screened the saddles that could matter by single points, and made 3 climbing-image elastic bands, from bent starts. No saddle's vibrations were calculated. The search allows one vacancy, within 5.8 Å of the guest, and at most one host atom on a wrong site, so it leaves out clusters of vacancies. This is diffusion through the perfect lattice, while in a real film grain boundaries are often much faster.", "definitions": "The migration barrier is the highest saddle of the lowest path found on which the guest can travel without end, over the defect's lowest form. The pair has to travel as a whole, so the vacancy must also get round the guest, or leave it and come back. A binding energy is positive where the two attract. The activation energies are the highest saddle over the lone guest on its site, with and without the cost of making the vacancy, and hold at low temperature while few guests are paired. But where a vacancy costs less than the binding energy, most guests on these sites are paired in equilibrium, so the one with equilibrium vacancies counts from the pair, and equals the migration barrier. Clusters aren't allowed for. A guest that prefers another sort of site has to pay that difference too. A removed host atom goes to a reservoir at either of two limits. Each is where the host meets that pure element (body-centred cubic Nb; diamond) or, if that comes first, where the other element's vacancies cost nothing. Each method has its own limits, which are named as in r²SCAN. These are outer bounds, which ignore antisites, the host's other compounds and any that the guest would form. A relaxation volume is by how much the defect would swell a free crystal, and directions are on the conventional cell's three axes.", "known_errors": "Against measurements, the main method's activation energies with equilibrium vacancies, taken at a pure element's chemical potential or midway between the two and not at these records' narrower limits, were 51% off on average (2.25 eV, and at worst 101% too high, for Mo in MoSi₂) for 10 cases in TiC, ZrC, NbC, NiAl, MoSi₂, TiSi₂, CoSi₂ and TiN, and 9 were too high. That misses our mark for the values. The other functionals erred alike. The cell's size and the search's limits explain a part. The rest, which wasn't tested, is probably that real samples are off stoichiometry, and diffuse by clusters of defects or along boundaries. So diffusion in a real film may be many decades faster. The barrier wasn't checked apart from the other terms. In tests, a final mesh 1.6 times as dense moved 9 barriers by 0.01 eV on average (0.4% of their size, and 0.03 eV at most), and 21 vacancies' formation energies by 0.03 eV on average (1.4% of their size, and 0.13 eV at most). Cells of twice the size moved 14 barriers by 0.09 eV on average (3.0% of their size, and 0.39 eV at most), and 12 vacancies' formation energies by 0.07 eV on average (2.3% of their size, and 0.29 eV at most). VASP in our DFT code's place moved 7 barriers by 0.01 eV on average (0.3% of their size, and 0.02 eV at most), and 4 vacancies' formation energies by 0.01 eV on average (0.3% of their size, and 0.02 eV at most). The search can miss a lower path or form. Of 53 routes that a test searched again, twice as hard and with other potentials, 4 ended with a saddle or a resting form over 0.1 eV lower, and 2 with one that much higher, by up to 23% of the barrier. Binding energies are less sure in proportion. The denser mesh moved 7 of them by 0.03 eV on average (9% of their size, and 0.06 eV at most), and the larger cells moved 10 by 0.04 eV (10%, and 0.14 eV at most).", "host": {"name": "NbC", "structure": "rock salt", "space_group": "Fm-3m (225)", "r²SCAN lattice constants, Å": [4.482, 4.482, 4.482], "r²SCAN bulk modulus, GPa": 311, "supercell": "128 sites, at least 12.68 Å from their images", "formation energy, eV per atom": {"r²SCAN": -0.69, "PBEsol": -0.63, "RPBE": -0.61, "optB86b-vdW": -0.65}, "r²SCAN mean Bader charges, e": {"Nb": 1.85, "C": -1.85}}, "values": {"migration barrier, eV": {"r²SCAN": 2.75, "PBEsol": 2.75, "RPBE": 2.58, "optB86b-vdW": 2.81}, "binding energy of the lowest pair, eV": {"r²SCAN": -0.06, "PBEsol": -0.05, "RPBE": -0.05, "optB86b-vdW": -0.06}, "activation energy at a fixed concentration of vacancies, eV": {"r²SCAN": 2.8, "PBEsol": 2.81, "RPBE": 2.62, "optB86b-vdW": 2.86}, "r²SCAN binding energy of a pair 5.49 Å apart, eV": -0.06, "the path's highest hop that moves the guest": {"in which": "the guest moves 2.96 Å", "its top over the lowest pair, eV": {"r²SCAN": 2.29, "PBEsol": 2.53, "RPBE": 2.27, "optB86b-vdW": 2.48}}, "directions": "That barrier is for travel in all three dimensions."}, "rates": {"about": "Each is log₁₀ of a rate in s⁻¹, as ν exp(−E/kT) with that functional's energy. ν is 10 THz, the frequency in a sine-shaped well of the limiting hop's r²SCAN height, length and mass. That leaves out the entropy and the number of equivalent hops, which can add two or more decades, and an error of 0.1 eV is 0.75 decades at 400 °C.", "one pair's passages over the highest saddle": {"100 °C": {"r²SCAN": -24.1, "PBEsol": -24.2, "RPBE": -21.8, "optB86b-vdW": -24.9}, "400 °C": {"r²SCAN": -7.5, "PBEsol": -7.6, "RPBE": -6.3, "optB86b-vdW": -8.0}, "800 °C": {"r²SCAN": 0.1, "PBEsol": 0.1, "RPBE": 0.9, "optB86b-vdW": -0.2}}}, "the lowest form, in r²SCAN": {"form": "The guest is on a site of C, 0.02 Å from its centre. Empty site: C (5.5 Å from the guest).", "guest's nearest atoms' distances, Å": {"Nb": [2.52, 2.52, 2.53, 2.53, 2.54, 2.54], "C": [3.16, 3.16, 3.16, 3.18, 3.18, 3.19, 3.19, 3.19, 3.19, 3.19, 3.2, 3.2]}, "guest's Bader charge, e": -0.38, "guest's Bader volume, Å³": 17.0, "guest's moment, μB": 0.0, "relaxation volume, Å³": 17.3, "atoms around the guest (x y z from it, Å)": "Nb -2.52 0.01 -0.01; Nb 0.02 -2.52 -0.01; Nb 0.06 0.06 2.53; Nb 0.03 0.03 -2.53; Nb 0.01 2.54 0.00; Nb 2.54 0.01 0.00; C -2.24 -2.24 -0.01; C -2.24 0.01 2.24; C 0.01 -2.24 2.24; C -2.24 0.01 -2.26; C 0.01 -2.24 -2.26; C -2.24 2.26 -0.01; C 2.27 -2.24 -0.01; C 0.02 2.27 2.25; C 2.26 2.26 0.00; C 2.27 0.02 2.25; C 0.01 2.27 -2.26; C 2.27 0.01 -2.26"}, "the highest saddle, in r²SCAN": {"on a hop in which": "an atom of C moves 3.17 Å", "that atom's nearest atoms' distances, Å": {"Nb": [2.02, 2.04, 2.2, 2.54], "In": [2.12], "C": [2.46]}, "guest's nearest atoms' distances, Å": {"C": [2.12], "Nb": [2.51, 2.52, 2.54, 2.54, 2.56, 2.57]}, "guest's Bader charge, e": -0.14, "guest's Bader volume, Å³": 15.8, "guest's moment, μB": 0.0, "relaxation volume, Å³": 22.5, "atoms around the guest (x y z from it, Å)": "C 0.88 -1.26 1.46; Nb -2.51 -0.02 -0.05; Nb 0.04 2.52 -0.05; Nb 0.04 -0.04 -2.54; Nb 2.54 -0.13 -0.09; Nb -0.12 0.14 2.55; Nb 0.07 -2.57 -0.12; C -2.22 2.22 -0.04; C 2.27 2.18 -0.01; C -2.18 -2.28 -0.02; C -2.22 -0.01 2.24; C 0.03 2.21 -2.27; C -2.21 -0.03 -2.27; C 0.02 2.25 2.23; C 2.29 -0.05 -2.26; C 0.04 -2.30 -2.28; C 2.39 -2.38 -0.13"}, "path": {"about": "Energies here are r²SCAN's with the quicker settings, over form A, which is the lowest with the final ones. These hops can be repeated without end, and each round advances the guest by 1.58 Å along [1 0 -1] on average.", "forms": {"A": {"energy, eV": 0.0, "form": "The guest is on a site of C, 0.02 Å from its centre. Empty site: C (5.5 Å from the guest)."}, "B": {"energy, eV": 0.17, "form": "The guest is on a site of C, 0.11 Å from its centre. Empty site: C (3.1 Å from the guest)."}}, "hops": [{"from": "B", "to": "B", "in which": "an atom of C moves 3.17 Å", "top, eV": 2.74}, {"from": "B", "to": "B", "in which": "the guest moves 2.96 Å", "top, eV": 2.27}]}, "notes_on_the_results": {"doubts": ["In PBEsol and RPBE, unlike r²SCAN, this ideal crystal would gain by forming vacancies or its elements at any chemical potentials, so they have no values at the limits. In PBEsol that may come only from a slight distortion of the perfect supercell."]}, "run_times": ["r²SCAN relaxation of the perfect supercell, in our DFT code (128 atoms): 99 s on 16 vCPUs (AMD EPYC).", "r²SCAN single points at the full cutoff, on the fine mesh with a search for lower electronic states, and on the coarse mesh, in our DFT code, 2 runs (127 to 128 atoms): 658 to 703 s each on 16 vCPUs (AMD EPYC).", "single points in PBEsol, RPBE, optB86b-vdW, in our DFT code, 2 runs (127 to 128 atoms): 95 to 96 s each on 8 vCPUs (AMD EPYC).", "relaxations of a reference crystal or molecule in each functional, in our DFT code, 8 runs (1 to 8 atoms): 4 to 25 s each on 8 vCPUs (AMD EPYC).", "a search for forms and paths with the learned potential PET-OMat-S 1.0, which only proposes structures (127 atoms): 1,085 s on 8 vCPUs (Intel Xeon).", "a stretch of the search for the lowest path, which is many r²SCAN relaxations and elastic bands, in our DFT code (127 atoms): 88 s on one H100.", "r²SCAN single points at the full cutoff, on the fine mesh with a search for lower electronic states, and on the coarse mesh, in our DFT code, 5 runs (127 to 128 atoms): 24 to 29 s each on one H100.", "single points in PBEsol, RPBE, optB86b-vdW, in our DFT code, 2 runs (127 to 128 atoms): 13 to 23 s each on one H100.", "a search for single sites' forms with the learned potential PET-OMat-S 1.0, which only proposes structures, 2 runs (127 to 128 atoms): 85 to 370 s each on 4 vCPUs (AMD EPYC).", "r²SCAN relaxations of one site, in our DFT code, 2 runs (127 to 128 atoms): 92 to 103 s each on 8 vCPUs (AMD EPYC, AMD EPYC 9755)."]}